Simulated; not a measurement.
{"formula": "C19H11Br2NO", "space_group": "P-1", "property": "effective masses", "method": {"name": "r²SCAN+rVV10 without spin–orbit coupling or phonons, as the bare bands' conductivity masses, averaged over each edge's carriers at 300 K", "program": "The DFT code and BoltzTraP2 26.3.1"}, "notes": ["A carrier's mass is the harmonic mean over directions.", "The distance to the next band is the least at one k-point, among the states within 0.1 eV of the edge.", "Values are capped at 50 mₑ. A heavier mass is only rough, and the interpolation's noise can make it far too light.", "Coordinates of k are in the reciprocal axes of the conventional cell.", "The remaining notes are on the crystal's structure and ground state.", "In a crystal of molecules, the gap in r²SCAN+rVV10 was typically 35 to 45% narrower than by G₀W₀ in our tests."], "values": {"electron_mass_mₑ": 3.7, "electron_masses_by_direction_mₑ": {"at 7° from c": 2.1, "at 4° from a": 3.1, "normal to the ac plane": "over 50"}, "electron_density_of_states_mass_mₑ": 3.9, "effective_density_of_conduction_states_at_300_K_per_cm3": 1.9e+20, "conduction_bottom_at": "zone-boundary point k = (0.5, 0, 0)", "distance_to_the_next_conduction_band_eV": 0.13, "hole_mass_mₑ": 5.0, "hole_masses_by_direction_mₑ": {"at 14° from the normal to the ac plane": 2.8, "at 18° from [111]": 5.1, "at 14° from [10−1]": 20}, "hole_density_of_states_mass_mₑ": 6.2, "effective_density_of_valence_states_at_300_K_per_cm3": 3.9e+20, "valence_top_at": "zone-boundary point k = (0.5, 0.5, 0)", "distance_to_the_next_valence_band_eV": 0.02}, "structure": {"cell": {"a": 7.155, "b": 11.103, "c": 11.31, "alpha": 61.5, "beta": 78.64, "gamma": 72.29}, "sites": [["C", "2i", 0.016, 0.2707, 0.1001], ["C", "2i", 0.0799, 0.3475, 0.9679], ["C", "2i", 0.1314, 0.23, 0.2049], ["C", "2i", 0.2194, 0.7505, 0.2931], ["C", "2i", 0.2232, 0.61, 0.3386], ["C", "2i", 0.235, 0.8044, 0.3787], ["C", "2i", 0.2482, 0.2701, 0.5214], ["C", "2i", 0.244, 0.5215, 0.4757], ["C", "2i", 0.2549, 0.3732, 0.5559], ["C", "2i", 0.2585, 0.3855, 0.9402], ["C", "2i", 0.2575, 0.716, 0.5151], ["C", "2i", 0.2624, 0.5745, 0.5624], ["C", "2i", 0.2721, 0.1334, 0.6229], ["C", "2i", 0.2795, 0.3393, 0.6899], ["C", "2i", 0.3085, 0.0969, 0.754], ["C", "2i", 0.3099, 0.2672, 0.1778], ["C", "2i", 0.3118, 0.2001, 0.7892], ["C", "2i", 0.3226, 0.479, 0.8021], ["C", "2i", 0.3723, 0.3465, 0.0458], ["H", "2i", -0.0097, 0.3797, 0.886], ["H", "2i", 0.082, 0.169, 0.3083], ["H", "2i", 0.1239, 0.7569, 0.8781], ["H", "2i", 0.2144, 0.5692, 0.2705], ["H", "2i", 0.2241, 0.2965, 0.4194], ["H", "2i", 0.2332, 0.9149, 0.3381], ["H", "2i", 0.277, 0.7543, 0.5822], ["H", "2i", 0.3335, -0.0126, 0.8289], ["H", "2i", 0.34, 0.1699, 0.8913], ["H", "2i", 0.4012, 0.2349, 0.2588], ["H", "2i", 0.5089, 0.3784, 0.0239], ["O", "2i", 0.4026, 0.5708, 0.7802], ["N", "2i", 0.2796, 0.4643, 0.6945], ["Br", "2i", 0.1947, 0.8753, 0.1065], ["Br", "2i", 0.2498, 0.9898, 0.5843]], "relaxed_in": "r²SCAN+rVV10", "starting_structure": "a measured one from the Crystallography Open Database"}, "ground_state": {"method": "r²SCAN+rVV10", "program": "dft", "energy_above_hull_meV_per_atom": 252, "magnetic_order": "none"}, "notes_on_the_results": {"notes": ["Electrons, whose edge lies at the zone-boundary point k = (0.5, 0, 0): 2.11 mₑ at 7° from c, 3.11 at 4° from a and 63 normal to the ac plane, with a harmonic mean of 3.69. Their density-of-states mass, with all bands and valleys, is 3.88 mₑ. At the edge's own wavevector, the next band lies 0.37 eV higher. Among the states within 0.1 eV of the edge, that vertical distance falls to about 0.13 eV.", "The remaining notes are on the crystal's structure and ground state.", "Its volume ends 6% smaller than in the measured structure from which it began. The calculation leaves out thermal and zero-point expansion."], "on_the_method": {"known_error": "We have no test on crystals of molecules or on bands as narrow as its electrons' and holes', whose masses depend strongly on the functional, and whose real carriers often hop as small polarons."}}, "run_times": {"this_property": ["r²SCAN+rVV10 single point with band energies, 5 runs (68 atoms, 12 k-points): from 29 s (bands at 42 k-points) to 96 s (bands at 320 k-points) on 16 vCPUs, summing to 4.8 min.", "BoltzTraP2, band interpolation and Boltzmann transport (68 atoms, 7 bands, 430 irreducible k-points): 4 s on 4 vCPUs (AMD EPYC).", "Together these used 78 vCPU-minutes."]}}